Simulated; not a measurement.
{"material": "amorphous Al₀.₆Zn₀.₄O₁.₃ on 4H-SiC", "family": "amorphous insulators on GaN and silicon carbide", "design": {"channel": "4H-SiC", "host": "Al", "guest": "Zn", "share": 0.4, "nitrogen": 0}, "what": "one periodic stack of amorphous Al₀.₆Zn₀.₄O₁.₃ and 4H-SiC(0001), with two interfaces", "formula": "Al32Zn21C120H24O81Si120", "method": "Quenched from the melt with the learned potential PET-MAD, and partly relaxed in r²SCAN with the channel's inner planes held. The barriers use this stack's line-up, HSE06 edges for the channel, and dielectric-dependent PBE0 edges for the vibrating glass. The channel is two mirrored halves, whose backs are capped with hydrogen and face each other across a gap.", "check_against_measurements": {"summary": "Barriers for holes were compared with 18 photoemission values from three groups, mostly of simple oxides on GaN. A change of insulator within one group's values was 0.63 eV off, against 1.03 eV for predicting no change, but among the metal oxides alone it was hardly better than predicting no change. Barriers for electrons failed the same check (1.6 eV off, no better than no change), and oxynitrides, the interface's own dipole and the other properties are unchecked.", "properties": {"barrier for holes": {"bar": "missed, with an error in a change of 0.63 eV, where 0.5 was allowed and predicting no change gives 1.03", "least_change_taken_as_resolved": "0.65 eV"}}, "failed": {"barrier for electrons": "an error in a change of 1.63 eV, against a bar of 0.50 and 1.60 for predicting no change"}}, "known_limit": "Against 12 measured cases on GaN and SiC, ten of this method's conduction edges were within about 0.8 eV, as often high as low. MgO's was about 3 eV too low, and that of an oxide of Al and Ti 1.5 eV too high. So a change in the barrier for electrons between insulators was no better than predicting none.", "caveats": ["By our own rule, a cell is partly crystallised if its cations' strongest Bragg peak is over half a perfect crystal's. Glassy ones have 0.15 to 0.4 of it, and some lie between.", "The hybrid's gaps of these glasses can miss those of real films by about 2 eV either way. Silica's is 9.9 eV against a measured 8.9 (Afanas'ev and Stesmans, 2000), and MgO's barriers on GaN are 2.3 eV for holes and 0.1 for electrons, against a measured 1.2 and 2.8 (Supardan and colleagues, 2019)."], "against_photoemission": "This very pair wasn't compared. In the check's Al₂O₃ on 4H-SiC, the insulator's conduction edge over the channel's valence edge is 0.82 eV below one group's measured value, and the barrier for holes is 0.71 eV above one group's measured value. This design may miss by another amount.", "quench_ps": 13.8, "partly_crystallised": false, "strongest_bragg_peak_of_the_cations": 0.268, "barriers_ev": {"electrons": 0.131, "holes": 2.397}, "r2scan_gap_at_one_k_point_ev": 2.353, "largest_force_left_ev_angstrom": 0.033, "structure_from_learned_potential": {"lattice_angstrom": [[9.228, 5.328, 0.0], [-9.228, 5.328, 0.0], [0.0, 0.0, 46.95]], "sites_fractional": [["Si", 0.0051, 0.509, 0.5863], ["Si", 0.1726, 0.8404, 0.5827], ["Si", 0.0034, 0.0018, 0.5845], ["Si", 0.1697, 0.3364, 0.5828], ["Si", 0.3384, 0.6742, 0.5832], ["Si", 0.3343, 0.1692, 0.5833], ["Si", 0.5041, 0.5034, 0.5835], ["Si", 0.6707, 0.8375, 0.5842], ["Si", 0.5014, 0.0058, 0.5829], ["Si", 0.67, 0.3381, 0.5848], ["Si", 0.845, 0.6719, 0.5856], ["Si", 0.8303, 0.1669, 0.5839], ["C", 0.1693, 0.6702, 0.5707], ["C", 0.3366, 0.0049, 0.5694], ["C", 0.1675, 0.1693, 0.5703], ["C", 0.3369, 0.504, 0.57], ["C", 0.5044, 0.8388, 0.5701], ["C", 0.5029, 0.3366, 0.5709], ["C", 0.6735, 0.6702, 0.5721], ["C", 0.8371, 0.0033, 0.5707], ["C", 0.6681, 0.1719, 0.5699], ["C", 0.8377, 0.5032, 0.5714], ["C", 0.0038, 0.8373, 0.57], ["C", 0.0007, 0.3376, 0.5725], ["Si", 0.1664, 0.6667, 0.5303], ["Si", 0.3338, 0.0007, 0.5296], ["Si", 0.1664, 0.1667, 0.53], ["Si", 0.3341, 0.5006, 0.5299], ["Si", 0.5008, 0.8343, 0.53], ["Si", 0.5006, 0.3338, 0.5303], ["Si", 0.6683, 0.6674, 0.5307], ["Si", 0.834, 0.0004, 0.5303], ["Si", 0.6668, 0.1678, 0.53], ["Si", 0.8343, 0.5006, 0.5307], ["Si", 0.0001, 0.8338, 0.5301], ["Si", 0.9996, 0.3344, 0.5308], ["C", 0.1667, 0.5, 0.5168], ["C", 0.3333, 0.8333, 0.5168], ["C", 0.1667, 1.0, 0.5168], ["C", 0.3333, 0.3333, 0.5168], ["C", 0.5, 0.6667, 0.5168], ["C", 0.5, 0.1667, 0.5168], ["C", 0.6667, 0.5, 0.5168], ["C", 0.8333, 0.8333, 0.5168], ["C", 0.6667, 1.0, 0.5168], ["C", 0.8333, 0.3333, 0.5168], ["C", 0.0, 0.6667, 0.5168], ["C", 0.0, 0.1667, 0.5168], ["Si", 0.1667, 0.5, 0.4764], ["Si", 0.3333, 0.8333, 0.4764], ["Si", 0.1667, 1.0, 0.4764], ["Si", 0.3333, 0.3333, 0.4764], ["Si", 0.5, 0.6667, 0.4764], ["Si", 0.5, 0.1667, 0.4764], ["Si", 0.6667, 0.5, 0.4764], ["Si", 0.8333, 0.8333, 0.4764], ["Si", 0.6667, 1.0, 0.4764], ["Si", 0.8333, 0.3333, 0.4764], ["Si", 0.0, 0.6667, 0.4764], ["Si", 0.0, 0.1667, 0.4764], ["C", 0.1667, 0.6667, 0.463], ["C", 0.3333, 0.0, 0.463], ["C", 0.1667, 0.1667, 0.463], ["C", 0.3333, 0.5, 0.463], ["C", 0.5, 0.8333, 0.463], ["C", 0.5, 0.3333, 0.463], ["C", 0.6667, 0.6667, 0.463], ["C", 0.8333, 0.0, 0.463], ["C", 0.6667, 0.1667, 0.463], ["C", 0.8333, 0.5, 0.463], ["C", 0.0, 0.8333, 0.463], ["C", 0.0, 0.3333, 0.463], ["Si", 0.1667, 0.6667, 0.4228], ["Si", 0.3333, 0.0, 0.4228], ["Si", 0.1667, 0.1667, 0.4228], ["Si", 0.3333, 0.5, 0.4228], ["Si", 0.5, 0.8333, 0.4228], ["Si", 0.5, 0.3333, 0.4228], ["Si", 0.6667, 0.6667, 0.4228], ["Si", 0.8333, 0.0, 0.4228], ["Si", 0.6667, 0.1667, 0.4228], ["Si", 0.8333, 0.5, 0.4228], ["Si", 0.0, 0.8333, 0.4228], ["Si", 0.0, 0.3333, 0.4228], ["C", 1.0, 0.5, 0.4095], ["C", 0.1667, 0.8333, 0.4095], ["C", 0.0, 0.0, 0.4095], ["C", 0.1667, 0.3333, 0.4095], ["C", 0.3333, 0.6667, 0.4095], ["C", 0.3333, 0.1667, 0.4095], ["C", 0.5, 0.5, 0.4095], ["C", 0.6667, 0.8333, 0.4095], ["C", 0.5, 1.0, 0.4095], ["C", 0.6667, 0.3333, 0.4095], ["C", 0.8333, 0.6667, 0.4095], ["C", 0.8333, 0.1667, 0.4095], ["Si", 1.0, 0.5, 0.3692], ["Si", 0.1667, 0.8333, 0.3692], ["Si", 0.0, 0.0, 0.3692], ["Si", 0.1667, 0.3333, 0.3692], ["Si", 0.3333, 0.6667, 0.3692], ["Si", 0.3333, 0.1667, 0.3692], ["Si", 0.5, 0.5, 0.3692], ["Si", 0.6667, 0.8333, 0.3692], ["Si", 0.5, 1.0, 0.3692], ["Si", 0.6667, 0.3333, 0.3692], ["Si", 0.8333, 0.6667, 0.3692], ["Si", 0.8333, 0.1667, 0.3692], ["C", 0.1667, 0.6667, 0.3557], ["C", 0.3333, 0.0, 0.3557], ["C", 0.1667, 0.1667, 0.3557], ["C", 0.3333, 0.5, 0.3557], ["C", 0.5, 0.8333, 0.3557], ["C", 0.5, 0.3333, 0.3557], ["C", 0.6667, 0.6667, 0.3557], ["C", 0.8333, 0.0, 0.3557], ["C", 0.6667, 0.1667, 0.3557], ["C", 0.8333, 0.5, 0.3557], ["C", 0.0, 0.8333, 0.3557], ["C", 0.0, 0.3333, 0.3557], ["H", 0.1667, 0.6667, 0.333], ["H", 0.3333, 0.0, 0.333], ["H", 0.1667, 0.1667, 0.333], ["H", 0.3333, 0.5, 0.333], ["H", 0.5, 0.8333, 0.333], ["H", 0.5, 0.3333, 0.333], ["H", 0.6667, 0.6667, 0.333], ["H", 0.8333, 0.0, 0.333], ["H", 0.6667, 0.1667, 0.333], ["H", 0.8333, 0.5, 0.333], ["H", 0.0, 0.8333, 0.333], ["H", 0.0, 0.3333, 0.333], ["Si", 0.994, 0.5006, 0.0018], ["Si", 0.1611, 0.8273, 0.0002], ["Si", 0.9977, 0.0025, 0.0008], ["Si", 0.1664, 0.3407, 0.9981], ["Si", 0.3322, 0.6674, 0.0018], ["Si", 0.3291, 0.1656, 0.9999], ["Si", 0.5057, 0.5034, 0.9989], ["Si", 0.6647, 0.8351, 0.9996], ["Si", 0.4991, 0.9999, 0.9996], ["Si", 0.6626, 0.332, 0.0005], ["Si", 0.8321, 0.6677, 0.9993], ["Si", 0.8313, 0.1668, 0.001], ["C", 0.1642, 0.6649, 0.0146], ["C", 0.3305, 0.9979, 0.0122], ["C", 0.1653, 0.1715, 0.0126], ["C", 0.3357, 0.5011, 0.0127], ["C", 0.4987, 0.8345, 0.0133], ["C", 0.4966, 0.3326, 0.013], ["C", 0.6678, 0.6701, 0.0129], ["C", 0.8307, 0.0003, 0.0137], ["C", 0.6641, 0.1659, 0.0138], ["C", 0.8284, 0.5003, 0.0137], ["C", 0.998, 0.8339, 0.0133], ["C", 0.9985, 0.3343, 0.0131], ["Si", 0.1663, 0.6666, 0.0542], ["Si", 0.333, 0.9997, 0.0532], ["Si", 0.1667, 0.1683, 0.0533], ["Si", 0.3338, 0.4996, 0.0533], ["Si", 0.5, 0.8338, 0.0537], ["Si", 0.4992, 0.3332, 0.0534], ["Si", 0.667, 0.6673, 0.0534], ["Si", 0.8327, 0.9997, 0.0538], ["Si", 0.666, 0.1664, 0.0538], ["Si", 0.8323, 0.5001, 0.0538], ["Si", 0.9994, 0.8332, 0.0536], ["Si", 0.0001, 0.3333, 0.0536], ["C", 0.1667, 0.5, 0.0669], ["C", 0.3333, 0.8333, 0.0669], ["C", 0.1667, 1.0, 0.0669], ["C", 0.3333, 0.3333, 0.0669], ["C", 0.5, 0.6667, 0.0669], ["C", 0.5, 0.1667, 0.0669], ["C", 0.6667, 0.5, 0.0669], ["C", 0.8333, 0.8333, 0.0669], ["C", 0.6667, 1.0, 0.0669], ["C", 0.8333, 0.3333, 0.0669], ["C", 0.0, 0.6667, 0.0669], ["C", 0.0, 0.1667, 0.0669], ["Si", 0.1667, 0.5, 0.1073], ["Si", 0.3333, 0.8333, 0.1073], ["Si", 0.1667, 1.0, 0.1073], ["Si", 0.3333, 0.3333, 0.1073], ["Si", 0.5, 0.6667, 0.1073], ["Si", 0.5, 0.1667, 0.1073], ["Si", 0.6667, 0.5, 0.1073], ["Si", 0.8333, 0.8333, 0.1073], ["Si", 0.6667, 1.0, 0.1073], ["Si", 0.8333, 0.3333, 0.1073], ["Si", 0.0, 0.6667, 0.1073], ["Si", 0.0, 0.1667, 0.1073], ["C", 0.1667, 0.6667, 0.1207], ["C", 0.3333, 0.0, 0.1207], ["C", 0.1667, 0.1667, 0.1207], ["C", 0.3333, 0.5, 0.1207], ["C", 0.5, 0.8333, 0.1207], ["C", 0.5, 0.3333, 0.1207], ["C", 0.6667, 0.6667, 0.1207], ["C", 0.8333, 0.0, 0.1207], ["C", 0.6667, 0.1667, 0.1207], ["C", 0.8333, 0.5, 0.1207], ["C", 0.0, 0.8333, 0.1207], ["C", 0.0, 0.3333, 0.1207], ["Si", 0.1667, 0.6667, 0.1609], ["Si", 0.3333, 0.0, 0.1609], ["Si", 0.1667, 0.1667, 0.1609], ["Si", 0.3333, 0.5, 0.1609], ["Si", 0.5, 0.8333, 0.1609], ["Si", 0.5, 0.3333, 0.1609], ["Si", 0.6667, 0.6667, 0.1609], ["Si", 0.8333, 0.0, 0.1609], ["Si", 0.6667, 0.1667, 0.1609], ["Si", 0.8333, 0.5, 0.1609], ["Si", 0.0, 0.8333, 0.1609], ["Si", 0.0, 0.3333, 0.1609], ["C", 1.0, 0.5, 0.1742], ["C", 0.1667, 0.8333, 0.1742], ["C", 0.0, 0.0, 0.1742], ["C", 0.1667, 0.3333, 0.1742], ["C", 0.3333, 0.6667, 0.1742], ["C", 0.3333, 0.1667, 0.1742], ["C", 0.5, 0.5, 0.1742], ["C", 0.6667, 0.8333, 0.1742], ["C", 0.5, 1.0, 0.1742], ["C", 0.6667, 0.3333, 0.1742], ["C", 0.8333, 0.6667, 0.1742], ["C", 0.8333, 0.1667, 0.1742], ["Si", 1.0, 0.5, 0.2145], ["Si", 0.1667, 0.8333, 0.2145], ["Si", 0.0, 0.0, 0.2145], ["Si", 0.1667, 0.3333, 0.2145], ["Si", 0.3333, 0.6667, 0.2145], ["Si", 0.3333, 0.1667, 0.2145], ["Si", 0.5, 0.5, 0.2145], ["Si", 0.6667, 0.8333, 0.2145], ["Si", 0.5, 1.0, 0.2145], ["Si", 0.6667, 0.3333, 0.2145], ["Si", 0.8333, 0.6667, 0.2145], ["Si", 0.8333, 0.1667, 0.2145], ["C", 0.1667, 0.6667, 0.2279], ["C", 0.3333, 0.0, 0.2279], ["C", 0.1667, 0.1667, 0.2279], ["C", 0.3333, 0.5, 0.2279], ["C", 0.5, 0.8333, 0.2279], ["C", 0.5, 0.3333, 0.2279], ["C", 0.6667, 0.6667, 0.2279], ["C", 0.8333, 0.0, 0.2279], ["C", 0.6667, 0.1667, 0.2279], ["C", 0.8333, 0.5, 0.2279], ["C", 0.0, 0.8333, 0.2279], ["C", 0.0, 0.3333, 0.2279], ["H", 0.1667, 0.6667, 0.2507], ["H", 0.3333, 0.0, 0.2507], ["H", 0.1667, 0.1667, 0.2507], ["H", 0.3333, 0.5, 0.2507], ["H", 0.5, 0.8333, 0.2507], ["H", 0.5, 0.3333, 0.2507], ["H", 0.6667, 0.6667, 0.2507], ["H", 0.8333, 0.0, 0.2507], ["H", 0.6667, 0.1667, 0.2507], ["H", 0.8333, 0.5, 0.2507], ["H", 0.0, 0.8333, 0.2507], ["H", 0.0, 0.3333, 0.2507], ["O", 0.1812, 0.7107, 0.6745], ["Al", 0.7981, 0.2609, 0.8069], ["Al", 0.3848, 0.9099, 0.7492], ["O", 0.9814, 0.35, 0.8219], ["O", 0.8718, 0.0183, 0.9049], ["O", 0.9931, 0.2222, 0.7241], ["O", 0.6301, 0.5681, 0.8083], ["O", 0.0376, 0.101, 0.809], ["O", 0.9453, 0.6037, 0.8378], ["O", 0.5258, 0.4456, 0.9142], ["O", 0.2583, 0.5482, 0.7222], ["O", 0.721, 0.845, 0.7864], ["O", 0.2665, 0.6705, 0.8038], ["Zn", 0.3349, 0.2373, 0.6873], ["Zn", 0.4674, 0.4206, 0.8243], ["O", 0.0597, 0.8531, 0.6625], ["Zn", 0.0075, 0.0365, 0.7142], ["O", 0.1726, 0.568, 0.8656], ["O", 0.6775, 0.1392, 0.8313], ["Al", 0.0587, 0.7088, 0.6409], ["Zn", 0.3842, 0.3124, 0.9397], ["O", 0.7061, 0.086, 0.7198], ["O", 0.2027, 0.9057, 0.8226], ["Al", 0.2892, 0.5381, 0.7882], ["O", 0.4436, 0.4854, 0.8657], ["Al", 0.7572, 0.3707, 0.8972], ["Zn", 0.2068, 0.9954, 0.8879], ["O", 0.3271, 0.0446, 0.6654], ["O", 0.0178, 0.8356, 0.9216], ["O", 0.5268, 0.3402, 0.6722], ["O", 0.0151, 0.9993, 0.6195], ["Al", 0.2773, 0.6227, 0.6866], ["O", 0.9844, 0.953, 0.7577], ["Al", 0.2211, 0.8984, 0.6884], ["O", 0.1649, 0.1614, 0.664], ["O", 0.1435, 0.3812, 0.7705], ["Al", 0.167, 0.3626, 0.7332], ["Al", 0.5443, 0.9307, 0.7038], ["O", 0.0096, 0.5272, 0.6224], ["O", 0.8723, 0.6767, 0.6203], ["Al", 0.8098, 0.135, 0.6856], ["O", 0.1878, 0.3544, 0.6182], ["O", 0.1423, 0.8094, 0.9656], ["O", 0.5966, 0.3472, 0.7401], ["Al", 0.2787, 0.8369, 0.7986], ["O", 0.127, 0.618, 0.9223], ["Zn", 0.2345, 0.102, 0.813], ["O", 0.1789, 0.8481, 0.6173], ["Al", 0.4494, 0.3304, 0.8816], ["O", 0.5305, 0.5074, 0.9644], ["Zn", 0.8349, 0.9995, 0.9454], ["O", 0.2396, 0.847, 0.8788], ["Al", 0.8122, 0.5949, 0.8069], ["O", 0.4537, 0.968, 0.7849], ["O", 0.4936, 0.5049, 0.6191], ["Zn", 0.547, 0.1902, 0.8421], ["O", 0.8177, 0.1601, 0.9656], ["Al", 0.895, 0.8611, 0.8992], ["O", 0.8914, 0.3586, 0.8767], ["Al", 0.6486, 0.9909, 0.6333], ["O", 0.4651, 0.7392, 0.6944], ["O", 0.7524, 0.2766, 0.678], ["Al", 0.9903, 0.6641, 0.9398], ["O", 0.3446, 0.6702, 0.6179], ["Zn", 0.6443, 0.5047, 0.6469], ["Al", 0.6859, 0.5668, 0.936], ["O", 0.6329, 0.9983, 0.6695], ["O", 0.8333, 0.6576, 0.9641], ["O", 0.6606, 0.843, 0.9645], ["Al", 0.2471, 0.7046, 0.893], ["Zn", 0.6519, 0.3298, 0.7022], ["O", 0.5091, 0.0118, 0.6179], ["Al", 0.6469, 0.662, 0.7718], ["O", 0.7697, 0.4053, 0.7968], ["O", 0.6568, 0.316, 0.9658], ["O", 0.7276, 0.679, 0.6668], ["O", 0.8043, 0.153, 0.6186], ["Al", 0.1799, 0.0265, 0.6414], ["O", 0.2855, 0.3016, 0.7226], ["Al", 0.6697, 0.1734, 0.9507], ["Zn", 0.4036, 0.274, 0.7491], ["Zn", 0.868, 0.8463, 0.6472], ["O", 0.6701, 0.343, 0.6202], ["O", 0.7058, 0.2011, 0.9149], ["O", 0.3146, 0.1534, 0.9647], ["Zn", 0.6291, 0.9568, 0.7819], ["O", 0.1542, 0.9722, 0.7156], ["Zn", 0.8389, 0.1639, 0.8896], ["Al", 0.159, 0.5287, 0.9508], ["O", 0.0003, 0.5138, 0.9668], ["Al", 0.8435, 0.2182, 0.7421], ["O", 0.8211, 0.524, 0.92], ["O", 0.2818, 0.1182, 0.7725], ["Al", 0.7621, 0.4433, 0.7587], ["O", 0.3884, 0.2285, 0.8408], ["O", 0.9996, 0.8918, 0.8682], ["O", 0.813, 0.1602, 0.7784], ["Al", 0.1498, 0.9633, 0.753], ["O", 0.4439, 0.5856, 0.7687], ["O", 0.6136, 0.3331, 0.8742], ["Zn", 0.8541, 0.3433, 0.6427], ["O", 0.7236, 0.7208, 0.9119], ["O", 0.9609, 0.2574, 0.6644], ["O", 0.3838, 0.9438, 0.7123], ["Al", 0.0797, 0.2791, 0.8029], ["Al", 0.0347, 0.8019, 0.8407], ["O", 0.5025, 0.8427, 0.7433], ["O", 0.3257, 0.1585, 0.6177], ["Al", 0.3468, 0.5218, 0.6312], ["Al", 0.9104, 0.9294, 0.7918], ["O", 0.7954, 0.6175, 0.768], ["Zn", 0.5001, 0.1799, 0.6437], ["O", 0.9952, 0.009, 0.9662], ["O", 0.2652, 0.4771, 0.6651], ["O", 0.4155, 0.7232, 0.9065], ["Zn", 0.1467, 0.9829, 0.9478], ["O", 0.9175, 0.7927, 0.8126], ["O", 0.1679, 0.3733, 0.9632], ["O", 0.6746, 0.853, 0.6191], ["O", 0.3234, 0.6671, 0.9666], ["O", 0.5169, 0.0056, 0.9637], ["Al", 0.1244, 0.2909, 0.6539], ["Al", 0.4558, 0.6638, 0.7321], ["Zn", 0.5285, 0.6321, 0.8965], ["Zn", 0.7242, 0.7719, 0.6997], ["O", 0.6291, 0.678, 0.733], ["O", 0.3039, 0.1884, 0.9012], ["O", 0.8509, 0.9754, 0.6881], ["O", 0.2658, 0.4075, 0.8164], ["Zn", 0.486, 0.8141, 0.9434], ["Al", 0.9991, 0.478, 0.8493], ["O", 0.2048, 0.8351, 0.7629], ["Zn", 0.2891, 0.5029, 0.8523], ["O", 0.867, 0.3903, 0.7407]]}, "structure_after_r2scan": {"lattice_angstrom": [[9.228, 5.328, 0.0], [-9.228, 5.328, 0.0], [0.0, 0.0, 46.95]], "sites_fractional": [["Si", 0.0024, 0.5052, 0.5858], ["Si", 0.1714, 0.8377, 0.5825], ["Si", 0.0029, 0.9996, 0.5842], ["Si", 0.167, 0.3323, 0.5828], ["Si", 0.3364, 0.6708, 0.5832], ["Si", 0.3331, 0.1667, 0.5837], ["Si", 0.5017, 0.5004, 0.5836], ["Si", 0.6696, 0.8334, 0.5836], ["Si", 0.4996, 0.0031, 0.5826], ["Si", 0.6683, 0.3361, 0.5846], ["Si", 0.8439, 0.6694, 0.5851], ["Si", 0.8281, 0.1623, 0.5837], ["C", 0.168, 0.6677, 0.5707], ["C", 0.3353, 0.0027, 0.5694], ["C", 0.1668, 0.1673, 0.5702], ["C", 0.3345, 0.5008, 0.5702], ["C", 0.5028, 0.8357, 0.5701], ["C", 0.5011, 0.3343, 0.571], ["C", 0.6715, 0.6666, 0.5718], ["C", 0.8361, 0.0002, 0.5705], ["C", 0.6669, 0.1696, 0.5699], ["C", 0.8361, 0.5007, 0.571], ["C", 0.0032, 0.8354, 0.5697], ["C", 0.9986, 0.334, 0.5725], ["Si", 0.1663, 0.6664, 0.5303], ["Si", 0.3337, 0.0005, 0.5297], ["Si", 0.1664, 0.1664, 0.5301], ["Si", 0.3337, 0.5, 0.53], ["Si", 0.5005, 0.8338, 0.5301], ["Si", 0.5002, 0.3333, 0.5304], ["Si", 0.668, 0.6666, 0.5307], ["Si", 0.834, 1.0, 0.5303], ["Si", 0.6666, 0.1675, 0.5301], ["Si", 0.834, 0.5001, 0.5306], ["Si", 0.0001, 0.8335, 0.5301], ["Si", 0.9991, 0.3336, 0.5308], ["C", 0.1667, 0.5, 0.5168], ["C", 0.3333, 0.8333, 0.5168], ["C", 0.1667, 1.0, 0.5168], ["C", 0.3333, 0.3333, 0.5168], ["C", 0.5, 0.6667, 0.5168], ["C", 0.5, 0.1667, 0.5168], ["C", 0.6667, 0.5, 0.5168], ["C", 0.8333, 0.8333, 0.5168], ["C", 0.6667, 1.0, 0.5168], ["C", 0.8333, 0.3333, 0.5168], ["C", 0.0, 0.6667, 0.5168], ["C", 0.0, 0.1667, 0.5168], ["Si", 0.1667, 0.5, 0.4764], ["Si", 0.3333, 0.8333, 0.4764], ["Si", 0.1667, 1.0, 0.4764], ["Si", 0.3333, 0.3333, 0.4764], ["Si", 0.5, 0.6667, 0.4764], ["Si", 0.5, 0.1667, 0.4764], ["Si", 0.6667, 0.5, 0.4764], ["Si", 0.8333, 0.8333, 0.4764], ["Si", 0.6667, 1.0, 0.4764], ["Si", 0.8333, 0.3333, 0.4764], ["Si", 0.0, 0.6667, 0.4764], ["Si", 0.0, 0.1667, 0.4764], ["C", 0.1667, 0.6667, 0.463], ["C", 0.3333, 0.0, 0.463], ["C", 0.1667, 0.1667, 0.463], ["C", 0.3333, 0.5, 0.463], ["C", 0.5, 0.8333, 0.463], ["C", 0.5, 0.3333, 0.463], ["C", 0.6667, 0.6667, 0.463], ["C", 0.8333, 0.0, 0.463], ["C", 0.6667, 0.1667, 0.463], ["C", 0.8333, 0.5, 0.463], ["C", 0.0, 0.8333, 0.463], ["C", 0.0, 0.3333, 0.463], ["Si", 0.1667, 0.6667, 0.4228], ["Si", 0.3333, 0.0, 0.4228], ["Si", 0.1667, 0.1667, 0.4228], ["Si", 0.3333, 0.5, 0.4228], ["Si", 0.5, 0.8333, 0.4228], ["Si", 0.5, 0.3333, 0.4228], ["Si", 0.6667, 0.6667, 0.4228], ["Si", 0.8333, 0.0, 0.4228], ["Si", 0.6667, 0.1667, 0.4228], ["Si", 0.8333, 0.5, 0.4228], ["Si", 0.0, 0.8333, 0.4228], ["Si", 0.0, 0.3333, 0.4228], ["C", 1.0, 0.5, 0.4095], ["C", 0.1667, 0.8333, 0.4095], ["C", 0.0, 0.0, 0.4095], ["C", 0.1667, 0.3333, 0.4095], ["C", 0.3333, 0.6667, 0.4095], ["C", 0.3333, 0.1667, 0.4095], ["C", 0.5, 0.5, 0.4095], ["C", 0.6667, 0.8333, 0.4095], ["C", 0.5, 1.0, 0.4095], ["C", 0.6667, 0.3333, 0.4095], ["C", 0.8333, 0.6667, 0.4095], ["C", 0.8333, 0.1667, 0.4095], ["Si", 1.0, 0.5, 0.3692], ["Si", 0.1667, 0.8333, 0.3692], ["Si", 0.0, 0.0, 0.3692], ["Si", 0.1667, 0.3333, 0.3692], ["Si", 0.3333, 0.6667, 0.3692], ["Si", 0.3333, 0.1667, 0.3692], ["Si", 0.5, 0.5, 0.3692], ["Si", 0.6667, 0.8333, 0.3692], ["Si", 0.5, 1.0, 0.3692], ["Si", 0.6667, 0.3333, 0.3692], ["Si", 0.8333, 0.6667, 0.3692], ["Si", 0.8333, 0.1667, 0.3692], ["C", 0.1667, 0.6667, 0.3557], ["C", 0.3333, 0.0, 0.3557], ["C", 0.1667, 0.1667, 0.3557], ["C", 0.3333, 0.5, 0.3557], ["C", 0.5, 0.8333, 0.3557], ["C", 0.5, 0.3333, 0.3557], ["C", 0.6667, 0.6667, 0.3557], ["C", 0.8333, 0.0, 0.3557], ["C", 0.6667, 0.1667, 0.3557], ["C", 0.8333, 0.5, 0.3557], ["C", 0.0, 0.8333, 0.3557], ["C", 0.0, 0.3333, 0.3557], ["H", 0.1667, 0.6667, 0.333], ["H", 0.3333, 0.0, 0.333], ["H", 0.1667, 0.1667, 0.333], ["H", 0.3333, 0.5, 0.333], ["H", 0.5, 0.8333, 0.333], ["H", 0.5, 0.3333, 0.333], ["H", 0.6667, 0.6667, 0.333], ["H", 0.8333, 0.0, 0.333], ["H", 0.6667, 0.1667, 0.333], ["H", 0.8333, 0.5, 0.333], ["H", 0.0, 0.8333, 0.333], ["H", 0.0, 0.3333, 0.333], ["Si", 0.9944, 0.4987, 0.0016], ["Si", 0.1607, 0.8251, 1.0], ["Si", 0.9979, 0.0002, 0.0005], ["Si", 0.1663, 0.338, 0.9981], ["Si", 0.3312, 0.665, 0.0016], ["Si", 0.3286, 0.1629, 0.9998], ["Si", 0.5048, 0.5007, 0.9988], ["Si", 0.6643, 0.8324, 0.9993], ["Si", 0.498, 0.9968, 0.9994], ["Si", 0.6623, 0.3295, 0.0002], ["Si", 0.8317, 0.6647, 0.9991], ["Si", 0.8312, 0.1646, 0.0007], ["C", 0.1639, 0.6631, 0.0146], ["C", 0.3301, 0.9957, 0.0122], ["C", 0.165, 0.1692, 0.0126], ["C", 0.3354, 0.4992, 0.0126], ["C", 0.4982, 0.832, 0.0132], ["C", 0.4965, 0.3304, 0.0129], ["C", 0.6674, 0.6678, 0.0127], ["C", 0.8307, 0.9983, 0.0134], ["C", 0.6639, 0.1638, 0.0137], ["C", 0.8284, 0.4979, 0.0135], ["C", 0.9976, 0.8319, 0.0131], ["C", 0.9981, 0.3322, 0.0129], ["Si", 0.1662, 0.6662, 0.0541], ["Si", 0.3329, 0.9991, 0.0532], ["Si", 0.1666, 0.168, 0.0532], ["Si", 0.3338, 0.4992, 0.0532], ["Si", 0.4999, 0.8333, 0.0536], ["Si", 0.4991, 0.3328, 0.0533], ["Si", 0.667, 0.667, 0.0532], ["Si", 0.8327, 0.9993, 0.0536], ["Si", 0.6659, 0.166, 0.0537], ["Si", 0.8322, 0.4997, 0.0537], ["Si", 0.9992, 0.8327, 0.0534], ["Si", 1.0, 0.3329, 0.0535], ["C", 0.1667, 0.5, 0.0669], ["C", 0.3333, 0.8333, 0.0669], ["C", 0.1667, 1.0, 0.0669], ["C", 0.3333, 0.3333, 0.0669], ["C", 0.5, 0.6667, 0.0669], ["C", 0.5, 0.1667, 0.0669], ["C", 0.6667, 0.5, 0.0669], ["C", 0.8333, 0.8333, 0.0669], ["C", 0.6667, 1.0, 0.0669], ["C", 0.8333, 0.3333, 0.0669], ["C", 0.0, 0.6667, 0.0669], ["C", 0.0, 0.1667, 0.0669], ["Si", 0.1667, 0.5, 0.1073], ["Si", 0.3333, 0.8333, 0.1073], ["Si", 0.1667, 1.0, 0.1073], ["Si", 0.3333, 0.3333, 0.1073], ["Si", 0.5, 0.6667, 0.1073], ["Si", 0.5, 0.1667, 0.1073], ["Si", 0.6667, 0.5, 0.1073], ["Si", 0.8333, 0.8333, 0.1073], ["Si", 0.6667, 1.0, 0.1073], ["Si", 0.8333, 0.3333, 0.1073], ["Si", 0.0, 0.6667, 0.1073], ["Si", 0.0, 0.1667, 0.1073], ["C", 0.1667, 0.6667, 0.1207], ["C", 0.3333, 0.0, 0.1207], ["C", 0.1667, 0.1667, 0.1207], ["C", 0.3333, 0.5, 0.1207], ["C", 0.5, 0.8333, 0.1207], ["C", 0.5, 0.3333, 0.1207], ["C", 0.6667, 0.6667, 0.1207], ["C", 0.8333, 0.0, 0.1207], ["C", 0.6667, 0.1667, 0.1207], ["C", 0.8333, 0.5, 0.1207], ["C", 0.0, 0.8333, 0.1207], ["C", 0.0, 0.3333, 0.1207], ["Si", 0.1667, 0.6667, 0.1609], ["Si", 0.3333, 0.0, 0.1609], ["Si", 0.1667, 0.1667, 0.1609], ["Si", 0.3333, 0.5, 0.1609], ["Si", 0.5, 0.8333, 0.1609], ["Si", 0.5, 0.3333, 0.1609], ["Si", 0.6667, 0.6667, 0.1609], ["Si", 0.8333, 0.0, 0.1609], ["Si", 0.6667, 0.1667, 0.1609], ["Si", 0.8333, 0.5, 0.1609], ["Si", 0.0, 0.8333, 0.1609], ["Si", 0.0, 0.3333, 0.1609], ["C", 1.0, 0.5, 0.1742], ["C", 0.1667, 0.8333, 0.1742], ["C", 0.0, 0.0, 0.1742], ["C", 0.1667, 0.3333, 0.1742], ["C", 0.3333, 0.6667, 0.1742], ["C", 0.3333, 0.1667, 0.1742], ["C", 0.5, 0.5, 0.1742], ["C", 0.6667, 0.8333, 0.1742], ["C", 0.5, 1.0, 0.1742], ["C", 0.6667, 0.3333, 0.1742], ["C", 0.8333, 0.6667, 0.1742], ["C", 0.8333, 0.1667, 0.1742], ["Si", 1.0, 0.5, 0.2145], ["Si", 0.1667, 0.8333, 0.2145], ["Si", 0.0, 0.0, 0.2145], ["Si", 0.1667, 0.3333, 0.2145], ["Si", 0.3333, 0.6667, 0.2145], ["Si", 0.3333, 0.1667, 0.2145], ["Si", 0.5, 0.5, 0.2145], ["Si", 0.6667, 0.8333, 0.2145], ["Si", 0.5, 1.0, 0.2145], ["Si", 0.6667, 0.3333, 0.2145], ["Si", 0.8333, 0.6667, 0.2145], ["Si", 0.8333, 0.1667, 0.2145], ["C", 0.1667, 0.6667, 0.2279], ["C", 0.3333, 0.0, 0.2279], ["C", 0.1667, 0.1667, 0.2279], ["C", 0.3333, 0.5, 0.2279], ["C", 0.5, 0.8333, 0.2279], ["C", 0.5, 0.3333, 0.2279], ["C", 0.6667, 0.6667, 0.2279], ["C", 0.8333, 0.0, 0.2279], ["C", 0.6667, 0.1667, 0.2279], ["C", 0.8333, 0.5, 0.2279], ["C", 0.0, 0.8333, 0.2279], ["C", 0.0, 0.3333, 0.2279], ["H", 0.1667, 0.6667, 0.2507], ["H", 0.3333, 0.0, 0.2507], ["H", 0.1667, 0.1667, 0.2507], ["H", 0.3333, 0.5, 0.2507], ["H", 0.5, 0.8333, 0.2507], ["H", 0.5, 0.3333, 0.2507], ["H", 0.6667, 0.6667, 0.2507], ["H", 0.8333, 0.0, 0.2507], ["H", 0.6667, 0.1667, 0.2507], ["H", 0.8333, 0.5, 0.2507], ["H", 0.0, 0.8333, 0.2507], ["H", 0.0, 0.3333, 0.2507], ["O", 0.1719, 0.6996, 0.6743], ["Al", 0.7867, 0.2358, 0.8068], ["Al", 0.3727, 0.8909, 0.7486], ["O", 0.9715, 0.3279, 0.8216], ["O", 0.8696, 0.0063, 0.9046], ["O", 0.9879, 0.2027, 0.7239], ["O", 0.6136, 0.5374, 0.8068], ["O", 0.0244, 0.0774, 0.8091], ["O", 0.931, 0.5793, 0.8366], ["O", 0.5233, 0.4315, 0.9145], ["O", 0.2455, 0.5296, 0.7223], ["O", 0.7042, 0.8196, 0.7863], ["O", 0.2537, 0.647, 0.8029], ["Zn", 0.337, 0.2354, 0.6865], ["Zn", 0.4552, 0.3943, 0.8248], ["O", 0.0581, 0.8493, 0.6619], ["Zn", 0.0267, 0.0438, 0.7052], ["O", 0.1684, 0.5612, 0.8648], ["O", 0.6699, 0.1196, 0.8321], ["Al", 0.0506, 0.703, 0.6401], ["Zn", 0.3775, 0.3088, 0.9405], ["O", 0.6992, 0.0656, 0.7176], ["O", 0.1839, 0.8751, 0.8224], ["Al", 0.2804, 0.516, 0.7881], ["O", 0.4335, 0.4644, 0.866], ["Al", 0.7531, 0.3585, 0.8972], ["Zn", 0.2015, 0.9776, 0.888], ["O", 0.3245, 0.0401, 0.6656], ["O", 0.0181, 0.8274, 0.9211], ["O", 0.5277, 0.3377, 0.673], ["O", 0.0149, 0.9973, 0.6192], ["Al", 0.2633, 0.6079, 0.687], ["O", 0.965, 0.9202, 0.7582], ["Al", 0.2156, 0.8882, 0.6878], ["O", 0.1552, 0.1524, 0.6654], ["O", 0.1348, 0.358, 0.7709], ["Al", 0.159, 0.344, 0.7335], ["Al", 0.5333, 0.9093, 0.7031], ["O", 0.0046, 0.5209, 0.622], ["O", 0.8738, 0.6756, 0.6196], ["Al", 0.7944, 0.1108, 0.6831], ["O", 0.1815, 0.346, 0.6183], ["O", 0.1418, 0.805, 0.9654], ["O", 0.5793, 0.3152, 0.7397], ["Al", 0.2634, 0.8123, 0.7978], ["O", 0.1252, 0.6104, 0.9217], ["Zn", 0.2224, 0.0755, 0.8131], ["O", 0.1766, 0.8441, 0.6172], ["Al", 0.4421, 0.3131, 0.8828], ["O", 0.5281, 0.5026, 0.9642], ["Zn", 0.8364, 0.9966, 0.9454], ["O", 0.2798, 0.8609, 0.8826], ["Al", 0.7958, 0.5665, 0.8056], ["O", 0.4394, 0.9441, 0.7845], ["O", 0.4888, 0.5003, 0.6192], ["Zn", 0.5355, 0.1642, 0.8438], ["O", 0.817, 0.1568, 0.9654], ["Al", 0.8919, 0.8482, 0.8991], ["O", 0.8874, 0.3449, 0.8767], ["Al", 0.6408, 0.9777, 0.6323], ["O", 0.4515, 0.7185, 0.6942], ["O", 0.7136, 0.2362, 0.6727], ["Al", 0.9899, 0.6564, 0.94], ["O", 0.3407, 0.6637, 0.6179], ["Zn", 0.6397, 0.4966, 0.6466], ["Al", 0.6847, 0.5558, 0.9363], ["O", 0.6192, 0.9682, 0.6684], ["O", 0.8325, 0.6513, 0.9639], ["O", 0.6607, 0.8395, 0.9641], ["Al", 0.2509, 0.6969, 0.8932], ["Zn", 0.6476, 0.3075, 0.7021], ["O", 0.5061, 0.0063, 0.6176], ["Al", 0.635, 0.6385, 0.7707], ["O", 0.7601, 0.3797, 0.7955], ["O", 0.6563, 0.3125, 0.9655], ["O", 0.7337, 0.6694, 0.6669], ["O", 0.7997, 0.1425, 0.6184], ["Al", 0.1792, 0.0204, 0.6408], ["O", 0.2787, 0.2859, 0.7223], ["Al", 0.6669, 0.1675, 0.9508], ["Zn", 0.388, 0.2473, 0.7492], ["Zn", 0.8623, 0.8425, 0.6467], ["O", 0.6695, 0.3418, 0.6199], ["O", 0.7023, 0.1896, 0.9149], ["O", 0.3138, 0.1492, 0.9648], ["Zn", 0.6138, 0.9311, 0.7808], ["O", 0.1469, 0.9588, 0.7151], ["Zn", 0.8341, 0.1514, 0.8902], ["Al", 0.1597, 0.5239, 0.9504], ["O", 0.0016, 0.5106, 0.9666], ["Al", 0.8343, 0.1937, 0.7408], ["O", 0.819, 0.5132, 0.9198], ["O", 0.2631, 0.0931, 0.7724], ["Al", 0.7455, 0.4139, 0.7578], ["O", 0.3768, 0.2015, 0.8405], ["O", 0.9938, 0.8679, 0.8679], ["O", 0.7952, 0.137, 0.7771], ["Al", 0.1307, 0.9396, 0.7523], ["O", 0.4326, 0.5638, 0.7676], ["O", 0.6052, 0.315, 0.8745], ["Zn", 0.8469, 0.3336, 0.6414], ["O", 0.7213, 0.7066, 0.9114], ["O", 0.9519, 0.2522, 0.6655], ["O", 0.3756, 0.9271, 0.7116], ["Al", 0.0732, 0.2578, 0.8036], ["Al", 0.0125, 0.7762, 0.8389], ["O", 0.4926, 0.8252, 0.7426], ["O", 0.3233, 0.155, 0.618], ["Al", 0.34, 0.5143, 0.6313], ["Al", 0.8943, 0.9062, 0.7916], ["O", 0.7795, 0.5886, 0.7668], ["Zn", 0.5115, 0.1724, 0.6466], ["O", 0.9969, 0.0059, 0.9658], ["O", 0.255, 0.4663, 0.665], ["O", 0.4113, 0.7009, 0.9073], ["Zn", 0.1479, 0.9778, 0.9473], ["O", 0.8943, 0.7644, 0.8119], ["O", 0.1693, 0.3688, 0.9629], ["O", 0.6735, 0.8445, 0.6185], ["O", 0.3215, 0.6632, 0.9664], ["O", 0.5153, 0.0006, 0.9636], ["Al", 0.1148, 0.2825, 0.654], ["Al", 0.446, 0.6449, 0.7313], ["Zn", 0.5257, 0.6145, 0.8965], ["Zn", 0.7271, 0.7597, 0.7001], ["O", 0.6203, 0.6614, 0.732], ["O", 0.2932, 0.1739, 0.9018], ["O", 0.8475, 0.9623, 0.6847], ["O", 0.2576, 0.3882, 0.8169], ["Zn", 0.4855, 0.8052, 0.9432], ["Al", 0.9928, 0.4605, 0.8487], ["O", 0.1923, 0.8143, 0.7618], ["Zn", 0.2823, 0.4886, 0.8527], ["O", 0.8446, 0.3612, 0.7371]]}, "definitions": "The barrier for holes is the channel's valence edge less the insulator's, and that for electrons is the insulator's conduction edge less the channel's. By our own rule, the glass's valence edge passes over one filled level for every 20 anions, which in oxides usually puts it 0.2 to 0.7 eV under the highest, and with nitrogen can put it further. Its conduction edge passes over up to as many empty levels that are spread over fewer than ten atoms.", "run_times": ["r²SCAN and HSE06 on the channel's crystal (8 atoms): 8 s on 16 vCPUs (Intel Xeon).", "melt, quench and vibrations of the glass with PET-MAD, 6 runs (131 atoms): 1,614 to 3,721 s each on 4 vCPUs (AMD EPYC, Intel Xeon).", "r²SCAN relaxation of the glass in the DFT code, 6 runs (131 atoms): 210 to 598 s each on 16 vCPUs (AMD EPYC, Intel Xeon).", "levels of the glass in the DFT code, once with HSE06 and twice with dielectric-dependent PBE0, 6 runs (131 atoms): 362 to 764 s each on 16 vCPUs (AMD EPYC, Intel Xeon).", "melt and quench of the insulator on the channel with PET-MAD, 10 runs (302 atoms): 1,269 to 4,414 s each on 16 vCPUs (AMD EPYC).", "r²SCAN relaxation of the stack in the DFT code, 10 runs (398 atoms): 217 to 685 s each on 16 vCPUs (Intel Xeon)."]}